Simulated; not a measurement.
{"series": "β-Hydride elimination from iPr in MH3(iPr), in the gas", "what_changes": "the central atom, M", "about": "These values are gathered from the members' own records, and the series may have further members that aren't given here. A pair of members is compared in the methods that have both. The methods disagree on it if two put it in opposite orders, each by more than any stated margin, and it's otherwise too close to tell if one is within that margin. Signs are counted likewise. A percentage is null where the mean size is within the margin. Agreement between methods doesn't show that they're right.", "quantities": [{"quantity": "the reaction's enthalpy at 298 K, in kJ/mol", "methods_and_checks": ["Single points, in Gaussian bases, on PBE0-D3(BJ) structures, with shared vibrational and spin–orbit terms. CCSD(T) is in a triple-zeta basis, with MP2's correction to quadruple zeta. A member may never have been made. The check that follows covers only the members that are marked as within it. On 16 measured enthalpies of reductive elimination (of H2, CH4, SiH4 or a halogen, mostly from groups 13 and 14), ωB97M-V is off by a mean of 11 kJ/mol (3.7%), and passes the marks that were set beforehand."], "members": [{"member": "SiH3(iPr)", "ωB97M-V": 109.4, "PBE0-D3(BJ)": 120.4, "r²SCAN-D4": 111.2, "ωB97M(2)": 109.8, "CCSD(T)": 104.9}, {"member": "GeH3(iPr)", "ωB97M-V": 97.5, "PBE0-D3(BJ)": 108.3, "r²SCAN-D4": 99.2, "ωB97M(2)": 100.1, "CCSD(T)": 97.6}, {"member": "SnH3(iPr)", "ωB97M-V": 88.8, "PBE0-D3(BJ)": 99.8, "r²SCAN-D4": 91.0, "ωB97M(2)": 91.9, "CCSD(T)": 90.4}], "agreement": {"margin": 4.0, "all methods": {"on_each_member's_sign": {"agree": 3, "disagree": 0}, "on_each_pair's_order": {"agree": 3, "disagree": 0}}, "PBE0-D3(BJ) against ωB97M-V": {"on_each_member's_sign": {"agree": 3, "disagree": 0}, "on_each_pair's_order": {"agree": 3, "disagree": 0}, "mean_difference": 10.9, "mean_absolute_difference_as_percent_of_the_mean_size": 11.1, "mean_absolute_difference_in_changes_between_members_as_percent_of_their_mean_size": 1.0}, "r²SCAN-D4 against ωB97M-V": {"on_each_member's_sign": {"agree": 3, "disagree": 0}, "on_each_pair's_order": {"agree": 3, "disagree": 0}, "mean_difference": 1.9, "mean_absolute_difference_as_percent_of_the_mean_size": 1.9, "mean_absolute_difference_in_changes_between_members_as_percent_of_their_mean_size": 2.4}, "ωB97M(2) against ωB97M-V": {"on_each_member's_sign": {"agree": 3, "disagree": 0}, "on_each_pair's_order": {"agree": 3, "disagree": 0}, "mean_difference": 2.03, "mean_absolute_difference_as_percent_of_the_mean_size": 2.1, "mean_absolute_difference_in_changes_between_members_as_percent_of_their_mean_size": 13.1}, "CCSD(T) against ωB97M-V": {"on_each_member's_sign": {"agree": 3, "disagree": 0}, "on_each_pair's_order": {"agree": 3, "disagree": 0}, "mean_difference": -0.933, "mean_absolute_difference_as_percent_of_the_mean_size": 2.1, "mean_absolute_difference_in_changes_between_members_as_percent_of_their_mean_size": 29.6}}}, {"quantity": "the saddle point's enthalpy over the separate reactants at 298 K, in kJ/mol", "methods_and_checks": ["Single points, in Gaussian bases, on PBE0-D3(BJ) structures, with shared vibrational and spin–orbit terms. CCSD(T) is in a triple-zeta basis, with MP2's correction to quadruple zeta. A member may never have been made. The check that follows covers only the members that are marked as within it. A check on 9 measured activation energies (of β-hydride elimination from alkyls of B, Al and Ga, and of the decay of SiH4, Si2H6 and GeH4) missed its marks, as only 5 gave a saddle in PBE0. With ωB97M-V added for such saddles, 9 of the same cases give one, and ωB97M-V is off by a mean of 10 kJ/mol (6.3%), and most on Si2H6, whose saddle lies under its products. Its changes between like molecules are 83% off, and too few are clear for a verdict."], "members": [{"member": "SiH3(iPr)", "ωB97M-V": 329.6, "PBE0-D3(BJ)": 317.7, "r²SCAN-D4": 309.7, "ωB97M(2)": 338.2, "CCSD(T)": 334.8}, {"member": "GeH3(iPr)", "note": "PBE0-D3(BJ) gave no saddle here that could be followed down to both sides, so for this barrier the structures and vibrations of the saddle and the reactants are ωB97M-V's.", "PBE0-D3(BJ)": 381.7, "r²SCAN-D4": 378.8, "ωB97M(2)": 404.2, "CCSD(T)": 404.8}, {"member": "SnH3(iPr)", "ωB97M-V": 344.9, "PBE0-D3(BJ)": 333.8, "r²SCAN-D4": 323.4, "ωB97M(2)": 352.3, "CCSD(T)": 348.5}]}]}